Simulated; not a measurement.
{"formula": "CrRu3Si2", "space_group": "P4/mmm", "property": "plasma frequency and Fermi velocity", "method": {"name": "r²SCAN", "program": "The DFT code and BoltzTraP2 26.3.1", "known_error": "In our tests on 28 metals, its plasma frequencies missed the measured ones by 13% in the median and were mostly too high, most of all in the magnets Fe and FeSn, at 1.7 and 2.6 times the measured."}, "notes": ["BoltzTraP2 interpolated the bands from 918 irreducible k-points. The sums over the Fermi surface are at 300 K, without spin–orbit coupling. The plasma frequency is Drude's, unscreened. All electrons are taken to have one mean free path λ, which isn't calculated. Correlations that make electrons heavier are left out.", "These are the figures of the magnetic order that is given, and can change much with that order.", "The remaining notes are on the crystal's structure and ground state.", "r²SCAN puts the magnetic metals Cr, Fe and Co too low in energy beside many of their compounds, so one that has been made can seem unstable, most of all where that element is among its competing phases.", "r²SCAN can give a metal moments that are too large, or that the real one lacks, and can choose the wrong order."], "values": {"plasma_frequency_eV": 4.15, "rms_fermi_velocity_1e5_m_per_s": 4.39, "resistivity_times_mean_free_path_1e-16_ohm_m2": 16.4, "lowest_plasma_frequency_eV": 2.67, "highest_plasma_frequency_eV": 4.71, "resistivity_times_mean_free_path_along_best_axis_1e-16_ohm_m2": 12.6, "resistivity_times_mean_free_path_along_worst_axis_1e-16_ohm_m2": 42.5}, "structure": {"cell": {"a": 2.905, "c": 9.024}, "sites": [["Cr", "1a", 0, 0, 0], ["Ru", "1d", 0.5, 0.5, 0.5], ["Ru", "2h", 0.5, 0.5, 0.1836], ["Si", "2g", 0, 0, 0.3346]], "relaxed_in": "r²SCAN", "starting_structure": "a calculated one from the Alexandria database"}, "ground_state": {"method": "r²SCAN", "program": "dft", "energy_above_hull_meV_per_atom": 97, "magnetic_order": "antiferromagnetic"}, "notes_on_the_results": {"notes": ["The plasma frequency is 4.71 eV in the ab plane and 2.67 along c, with a root mean square of 4.15. On their own k-mesh, these sums have 0.43 states per eV and atom at the Fermi level.", "The resistivity times λ is 12.6 × 10⁻¹⁶ Ω m² in the ab plane and 42.5 along c, with a harmonic mean of 16.4."]}, "run_times": {"this_property": ["r²SCAN single point with band energies, 8 runs (12 atoms, 576 k-points, spin-polarised): from 13 s (bands at 157 k-points) to 38 s (bands at 320 k-points) on 16 vCPUs, summing to 3.4 min.", "BoltzTraP2, band interpolation and Boltzmann transport, 4 runs (12 atoms, 18 bands): from 12 s (60 irreducible k-points) to 24 s (918 irreducible k-points) on 4 vCPUs (Intel Xeon), summing to 63 s.", "Together these used 59 vCPU-minutes."]}}